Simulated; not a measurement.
{"material": "amorphous SiO₂/largely crystalline HfO₂ with an oxide layer of 50% Po and 50% Ta", "family": "dipole layers between amorphous silica and largely crystalline hafnia", "design": {"dopant": "Po", "codopant": "Ta", "share": 50}, "added_cations_1e14_per_cm2": {"Po": 3.63, "Ta": 3.63}, "method": "Learned potentials made this structure. NEP89 quenched the two films, and PET-MAD relaxed them, and then, with every mass set to 25 u, melted the middle of the stack at 5000 K, held it at 3200 K for 4.5 ps, cooled it to 1400 K in 9 ps and then to 100 K, and relaxed it. r²SCAN at 500 eV (PAW, Γ point, dipole correction) then relaxed it for up to 12 steps, towards 0.12 eV/Å. Atoms tagged 0 stayed where the potentials put them, and those tagged 2 moved as one body. The undoped stacks' and crystalline oxides' values were calculated beforehand in the DFT code, with the same PAW files. A threshold shift is the vacuum step of a blank, which is the same stack with a layer of HfO₂, less this stack's.", "check_against_measurements": "This method missed its check: for six elements, differences between mean shifts were 0.32 V off, where 0.25 was allowed and predicting no change gives 0.44. That supports a large change's direction, and not its size. The other quantities are unchecked. No measured shift was compared for Po.", "limits": "There is no silicon channel, gate metal or fixed charge, and the layer was put at the interface by hand. The potentials have no explicit long-range electrostatics. PET-MAD's energies favour large dipoles more than r²SCAN's do, so it probably exaggerates differences between layers. The slab's free faces can set its gap. The melt's height is fixed by an assumed volume for each oxide, which the added thickness mostly repeats.", "note": "This is one small glass. Its step scatters from glass to glass by 0.6 to 1.2 V, depending on the layer, so only the mean of many is a prediction. A state's shares are as the DFT code divides it among the atoms, and another division would give other shares.", "zero_of_the_shifts": "The blank only adds HfO₂ to HfO₂, which should shift nothing, yet its vacuum step lies 0.26 ± 0.05 V from that of the stack with no layer, for an unknown cause. So the zero of these shifts is unsure by about that much, and those from the blank were mostly more negative than the measured ones.", "threshold_shift_of_all_cells_V": {"mean": -0.796, "standard_error": 0.076, "cells": 125, "mean_from_the_stack_with_no_layer": -0.512}, "r2SCAN": {"vacuum_step_hafnia_less_silica_eV": -0.523, "slab_gap_eV": 3.029, "highest_filled_state_shares": {"O": 0.95, "Si": 0.0, "Hf": 0.05, "Ta": 0.01, "Po": 0.0}, "lowest_empty_state_shares": {"O": 0.46, "Si": 0.04, "Hf": 0.0, "Ta": 0.05, "Po": 0.45}, "threshold_shift_V": -0.9, "largest_force_left_eV_per_angstrom": 0.186, "dopants": {"Po": {"effective_coordination_number": 3.75, "oxygen_bond_angstrom": 2.07, "share_of_its_oxygens_on_Si": 0.62, "share_of_its_oxygens_on_Hf": 0.19}, "Ta": {"effective_coordination_number": 4.96, "oxygen_bond_angstrom": 1.937, "share_of_its_oxygens_on_Si": 0.29, "share_of_its_oxygens_on_Hf": 0.71}}, "Si_O_Si_bridges": 40, "oxygens_on_one_Si": 16, "O_O_bonds": 0}, "structure_from_the_learned_potentials": {"cell_angstrom": [10.5, 10.5, 30.0], "elements": "O O Si O O O O O O Si Si O Si Si Si O O O Si O O O Si O O O Si Si O O Si O O O Si O Si O O Si O O O O O Si O Si O Si Si O O Si Si Si O O O O O Si O O O O Si Si O O O O Hf Hf O Hf O O Hf O Hf O O Hf Hf O Hf O Hf O O O O O O Hf O O O O O Hf O Hf O O Hf Hf O O Hf O O O O O O O O O Hf O O O O Hf O O Hf Hf Hf O O Hf O Hf Hf O O O O O Hf O O O O O O Ta O O Ta Po O O Po O O O O Po O O O Ta O O Ta Po", "tags": "10000100011111010100010000011110100100011101110110011100100100010010101011121212111122212122221111112211112121212221212212112212111122222222112211111111111111111111111111", "positions_angstrom": [[2.866, 5.786, 10.525], [2.27, 1.735, 8.552], [4.449, 5.534, 6.354], [8.019, 7.15, 5.361], [8.524, 3.012, 6.586], [9.889, 9.13, 12.026], [5.318, 6.712, 5.613], [0.569, 9.319, 8.801], [6.514, 10.289, 7.852], [2.827, 0.752, 9.762], [4.122, 5.222, 11.382], [5.82, 8.542, 9.866], [10.3, 2.128, 14.606], [1.635, 0.638, 12.652], [6.81, 8.898, 8.669], [9.051, 1.638, 15.546], [5.598, 1.404, 5.988], [8.343, 9.048, 9.334], [6.651, 0.181, 6.253], [6.735, 7.722, 7.559], [9.37, 0.597, 8.005], [1.512, 5.074, 14.922], [8.494, 4.187, 7.698], [1.124, 5.967, 8.477], [9.398, 8.479, 7.052], [2.342, 7.92, 7.33], [1.857, 1.486, 6.964], [9.808, 3.474, 10.352], [4.197, 1.353, 10.38], [3.687, 3.917, 12.205], [0.563, 8.452, 16.516], [7.057, 4.287, 8.399], [4.888, 1.702, 12.966], [2.818, 5.676, 6.26], [5.484, 4.293, 8.743], [1.089, 2.209, 15.574], [4.62, 2.615, 6.486], [8.17, 0.663, 5.817], [8.886, 5.684, 7.282], [5.889, 8.931, 11.453], [2.168, 9.85, 13.428], [10.376, 7.404, 15.428], [1.88, 10.378, 6.732], [4.579, 6.371, 12.451], [9.926, 1.982, 10.875], [1.318, 5.786, 10.078], [4.791, 5.529, 7.949], [3.689, 2.781, 13.337], [3.181, 5.184, 16.881], [1.972, 9.331, 7.965], [1.638, 6.504, 7.01], [5.22, 4.728, 10.282], [0.049, 0.988, 13.32], [7.393, 3.495, 12.127], [9.27, 1.555, 6.682], [6.573, 7.714, 5.939], [0.661, 7.114, 10.725], [0.367, 1.914, 6.405], [4.869, 4.063, 5.754], [6.278, 0.058, 11.392], [4.868, 2.918, 8.088], [9.285, 6.987, 6.4], [3.149, 9.836, 8.957], [6.461, 2.615, 11.079], [9.59, 3.572, 8.726], [6.321, 9.27, 5.467], [5.401, 1.441, 11.441], [9.541, 9.507, 8.308], [1.815, 0.515, 11.032], [3.066, 2.214, 6.166], [0.603, 4.434, 10.609], [0.346, 6.641, 6.008], [4.928, 0.597, 20.254], [8.555, 4.664, 20.434], [7.049, 8.196, 19.994], [3.167, 0.678, 23.102], [6.768, 0.449, 21.022], [8.416, 9.77, 22.623], [6.398, 6.836, 18.757], [6.665, 7.364, 24.636], [8.365, 9.584, 20.446], [10.121, 8.727, 20.608], [10.095, 5.952, 21.006], [4.655, 3.771, 16.521], [10.166, 5.925, 23.113], [3.162, 4.551, 24.586], [8.42, 3.261, 24.209], [6.242, 2.603, 15.896], [4.918, 8.512, 24.207], [5.07, 10.328, 18.512], [1.418, 7.042, 22.82], [4.915, 1.796, 22.816], [4.917, 7.044, 22.818], [3.164, 9.802, 24.57], [3.837, 3.314, 14.812], [1.211, 4.97, 20.503], [6.484, 10.381, 15.993], [10.074, 4.919, 16.545], [8.242, 5.746, 18.733], [7.819, 2.297, 13.176], [10.165, 7.364, 24.636], [3.167, 5.925, 23.113], [3.1, 0.262, 21.009], [4.918, 9.419, 16.763], [1.388, 5.251, 18.561], [2.082, 7.923, 16.801], [6.666, 5.928, 23.11], [2.88, 6.798, 18.161], [10.17, 2.111, 24.629], [1.594, 0.042, 18.72], [8.417, 8.515, 24.208], [4.753, 2.527, 19.979], [8.422, 4.52, 22.63], [1.421, 1.795, 22.811], [1.412, 9.767, 22.622], [4.54, 8.289, 14.898], [6.669, 9.807, 24.579], [0.399, 2.303, 18.002], [4.922, 9.768, 22.624], [10.171, 4.554, 24.587], [1.431, 9.457, 20.438], [3.167, 2.108, 24.636], [6.657, 5.421, 20.896], [5.567, 5.359, 15.696], [4.912, 4.518, 22.63], [4.916, 3.261, 24.211], [10.432, 3.494, 20.396], [6.667, 4.554, 24.581], [4.92, 4.365, 20.474], [8.95, 6.637, 17.034], [1.487, 4.072, 16.804], [9.976, 3.594, 14.002], [8.415, 7.044, 22.818], [10.168, 0.676, 23.103], [6.666, 2.114, 24.632], [1.417, 8.511, 24.207], [6.666, 0.678, 23.104], [3.169, 7.362, 24.639], [10.166, 9.805, 24.578], [8.418, 1.795, 22.816], [3.206, 5.329, 20.877], [8.714, 0.297, 18.865], [1.419, 3.26, 24.209], [1.417, 4.516, 22.628], [7.065, 8.107, 12.149], [2.298, 2.011, 13.126], [8.144, 2.913, 19.6], [8.55, 4.17, 11.197], [7.16, 7.517, 17.078], [9.688, 1.814, 19.393], [5.184, 5.092, 18.638], [4.666, 7.711, 17.972], [10.244, 5.42, 14.578], [3.243, 8.017, 13.409], [8.27, 5.84, 15.142], [10.094, 8.08, 17.774], [8.734, 0.441, 12.034], [4.393, 9.025, 12.068], [7.854, 10.376, 13.78], [0.652, 10.045, 16.203], [6.647, 4.64, 12.97], [6.463, 6.284, 14.219], [9.841, 6.3, 12.943], [10.213, 0.798, 20.936], [2.95, 2.608, 17.317], [1.809, 0.898, 17.079], [3.352, 0.074, 16.406], [2.261, 7.771, 19.814], [7.278, 1.267, 15.051], [9.202, 7.364, 11.368]]}, "structure_after_r2SCAN": {"cell_angstrom": [10.5, 10.5, 30.0], "elements": "O O Si O O O O O O Si Si O Si Si Si O O O Si O O O Si O O O Si Si O O Si O O O Si O Si O O Si O O O O O Si O Si O Si Si O O Si Si Si O O O O O Si O O O O Si Si O O O O Hf Hf O Hf O O Hf O Hf O O Hf Hf O Hf O Hf O O O O O O Hf O O O O O Hf O Hf O O Hf Hf O O Hf O O O O O O O O O Hf O O O O Hf O O Hf Hf Hf O O Hf O Hf Hf O O O O O Hf O O O O O O Ta O O Ta Po O O Po O O O O Po O O O Ta O O Ta Po", "tags": "10000100011111010100010000011110100100011101110110011100100100010010101011121212111122212122221111112211112121212221212212112212111122222222112211111111111111111111111111", "positions_angstrom": [[2.94, 5.661, 10.466], [2.27, 1.735, 8.552], [4.449, 5.534, 6.354], [8.019, 7.15, 5.361], [8.524, 3.012, 6.586], [9.942, 9.086, 11.905], [5.318, 6.712, 5.613], [0.569, 9.319, 8.801], [6.514, 10.289, 7.852], [2.864, 0.749, 9.749], [4.163, 5.121, 11.382], [5.819, 8.498, 9.842], [10.463, 2.05, 14.501], [1.744, 0.496, 12.623], [6.81, 8.898, 8.669], [9.236, 1.539, 15.447], [5.598, 1.404, 5.988], [8.341, 9.055, 9.324], [6.651, 0.181, 6.253], [6.735, 7.722, 7.559], [9.37, 0.597, 8.005], [1.714, 5.024, 14.66], [8.494, 4.187, 7.698], [1.124, 5.967, 8.477], [9.398, 8.479, 7.052], [2.342, 7.92, 7.33], [1.857, 1.486, 6.964], [9.854, 3.441, 10.335], [4.269, 1.284, 10.355], [3.742, 3.777, 12.148], [0.77, 8.368, 16.3], [7.057, 4.287, 8.399], [5.046, 1.62, 12.92], [2.818, 5.676, 6.26], [5.484, 4.293, 8.743], [1.281, 2.135, 15.423], [4.62, 2.615, 6.486], [8.17, 0.663, 5.817], [8.886, 5.684, 7.282], [5.978, 8.85, 11.432], [2.202, 9.643, 13.321], [10.557, 7.335, 15.212], [1.88, 10.378, 6.732], [4.589, 6.256, 12.462], [9.969, 1.934, 10.801], [1.391, 5.74, 10.069], [4.791, 5.529, 7.949], [3.825, 2.674, 13.32], [3.403, 5.108, 16.685], [1.972, 9.331, 7.965], [1.638, 6.504, 7.01], [5.29, 4.678, 10.292], [0.171, 0.908, 13.232], [7.459, 3.411, 12.081], [9.27, 1.555, 6.682], [6.573, 7.714, 5.939], [0.795, 7.057, 10.787], [0.367, 1.914, 6.405], [4.869, 4.063, 5.754], [6.396, -0.025, 11.331], [4.868, 2.918, 8.088], [9.285, 6.987, 6.4], [3.149, 9.836, 8.957], [6.568, 2.52, 10.999], [9.59, 3.572, 8.726], [6.321, 9.27, 5.467], [5.505, 1.357, 11.384], [9.541, 9.507, 8.308], [1.853, 0.482, 10.996], [3.066, 2.214, 6.166], [0.649, 4.397, 10.585], [0.346, 6.641, 6.008], [5.165, 0.435, 20.144], [8.798, 4.508, 20.253], [7.288, 8.038, 19.79], [3.416, 0.505, 22.908], [7.034, 0.301, 20.834], [8.666, 9.597, 22.429], [6.614, 6.664, 18.592], [6.915, 7.192, 24.443], [8.6, 9.434, 20.257], [10.345, 8.565, 20.407], [10.352, 5.778, 20.804], [4.899, 3.685, 16.503], [10.416, 5.753, 22.919], [3.412, 4.379, 24.393], [8.669, 3.088, 24.016], [6.41, 2.483, 15.779], [5.167, 8.34, 24.014], [5.271, 10.15, 18.418], [1.667, 6.869, 22.627], [5.164, 1.624, 22.623], [5.166, 6.871, 22.625], [3.414, 9.629, 24.376], [3.993, 3.253, 14.769], [1.457, 4.783, 20.314], [6.715, 10.265, 15.961], [10.352, 4.844, 16.366], [8.487, 5.61, 18.561], [7.929, 2.219, 13.109], [10.414, 7.191, 24.442], [3.416, 5.752, 22.92], [3.317, 0.121, 20.826], [5.132, 9.286, 16.668], [1.631, 5.114, 18.376], [2.295, 7.812, 16.534], [6.915, 5.755, 22.916], [3.04, 6.711, 17.961], [10.42, 1.938, 24.436], [1.825, -0.089, 18.531], [8.666, 8.343, 24.014], [4.994, 2.363, 19.808], [8.671, 4.347, 22.436], [1.67, 1.623, 22.617], [1.661, 9.594, 22.429], [4.814, 8.155, 14.817], [6.918, 9.635, 24.386], [0.602, 2.149, 17.813], [5.171, 9.596, 22.43], [10.421, 4.381, 24.394], [1.636, 9.333, 20.271], [3.416, 1.935, 24.443], [6.888, 5.279, 20.681], [5.814, 5.236, 15.639], [5.161, 4.345, 22.437], [5.165, 3.088, 24.018], [10.662, 3.324, 20.205], [6.916, 4.382, 24.388], [5.158, 4.197, 20.293], [9.175, 6.533, 16.906], [1.753, 3.983, 16.576], [10.14, 3.504, 13.874], [8.664, 6.872, 22.625], [10.418, 0.504, 22.91], [6.916, 1.941, 24.439], [1.666, 8.338, 24.014], [6.916, 0.506, 22.911], [3.418, 7.189, 24.445], [10.415, 9.633, 24.384], [8.667, 1.623, 22.623], [3.458, 5.181, 20.663], [8.946, 0.142, 18.659], [1.669, 3.087, 24.015], [1.666, 4.343, 22.434], [7.163, 7.981, 12.053], [2.49, 1.809, 13.129], [8.371, 2.783, 19.381], [8.602, 4.127, 11.17], [7.376, 7.382, 16.911], [9.904, 1.661, 19.198], [5.452, 4.843, 18.413], [4.873, 7.532, 17.837], [10.428, 5.349, 14.429], [3.407, 7.896, 13.435], [8.451, 5.659, 15.082], [10.353, 7.977, 17.587], [8.83, 0.393, 11.956], [4.51, 8.936, 12.093], [7.936, 10.276, 13.674], [0.869, 9.962, 16.008], [6.684, 4.535, 12.918], [6.682, 6.17, 14.19], [9.738, 6.23, 12.853], [10.454, 0.635, 20.733], [3.151, 2.515, 17.195], [2.032, 0.79, 16.919], [3.596, -0.03, 16.256], [2.471, 7.669, 19.611], [7.457, 1.149, 14.986], [9.307, 7.313, 11.275]]}, "run_times": ["melt and quench of 2 cells with the learned potential PET-MAD, 64 runs (170 atoms): 2,126 to 9,686 s each on 4 vCPUs (AMD EPYC, Intel Xeon).", "r²SCAN relaxation, 126 runs (170 atoms): 477 to 2,727 s each on 16 vCPUs (AMD EPYC, Intel Xeon).", "HSE06 single point, 4 runs (170 atoms): 732 to 1,342 s each on 16 vCPUs (AMD EPYC, Intel Xeon)."]}